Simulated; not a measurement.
{"formula": "C8H14Cl2N2O2Pd", "space_group": "P-1", "property": "electric field gradients and quadrupole couplings", "method": {"name": "r²SCAN+rVV10", "program": "dft", "known_error": "In our tests on 74 crystals, 83 quadrupole couplings of various elements lay typically 10% from the measured ones, and within 25% four times in five, though small ones can be far off."}, "notes": ["The gradients are for atoms at rest. Vzz is the tensor's principal value of largest size. A coupling is the size of eQVzz/h, for the isotope's tabulated quadrupole moment Q (Stone, IAEA, INDC(NDS)-0833, 2021). A site's number counts its element's sites in the structure's order.", "Our tests had no ²H, and no ¹⁴N in a molecule. Where water or a CH₃, NH₃ or NH₄ group turns, a measured coupling is an average, and can be far smaller.", "The remaining notes are on the crystal's structure and ground state.", "In a crystal of molecules, the gap in r²SCAN+rVV10 was typically 35 to 45% narrower than by G₀W₀ in our tests."], "caution": "Some of these results are doubtful; see the notes after them.", "structure": {"cell": {"a": 7.353, "b": 8.4, "c": 9.39, "alpha": 85.25, "beta": 81.33, "gamma": 84.96}, "sites": [["N", "2i", 0.0911, 0.7727, 0.0551], ["N", "2i", 0.3926, 0.2888, 0.5546], ["H", "2i", 0.0241, 0.2667, 0.7266], ["H", "2i", 0.0371, 0.4103, 0.171], ["H", "2i", 0.0884, 0.0568, 0.5829], ["H", "2i", 0.1484, 0.3386, 0.8543], ["H", "2i", 0.1823, 0.5029, 0.2699], ["H", "2i", 0.1697, 0.2952, 0.4372], ["H", "2i", 0.2834, 0.9506, 0.4896], ["H", "2i", 0.369, 0.8609, 0.8582], ["H", "2i", 0.3193, 0.6966, 0.7688], ["H", "2i", 0.3775, 0.1953, 0.3561], ["H", "2i", 0.3693, 0.8526, 0.2145], ["H", "2i", 0.414, 0.1819, 0.8919], ["H", "2i", 0.4764, 0.6536, 0.2097], ["H", "2i", 0.497, 0.6711, 0.88], ["Pd", "1a", 0, 0, 0], ["Pd", "1h", 0.5, 0.5, 0.5], ["C", "2i", 0.0115, 0.3247, 0.8276], ["C", "2i", 0.108, 0.5172, 0.177], ["C", "2i", 0.2268, 0.6847, 0.9926], ["C", "2i", 0.2356, 0.0592, 0.5439], ["C", "2i", 0.2894, 0.2155, 0.4582], ["C", "2i", 0.3623, 0.7317, 0.8679], ["C", "2i", 0.4071, 0.1937, 0.6673], ["C", "2i", 0.4992, 0.2203, 0.7912], ["O", "2i", 0.2457, 0.5331, 0.0472], ["O", "2i", 0.3285, 0.0558, 0.672], ["Cl", "2i", 0.1464, 0.0934, 0.1734], ["Cl", "2i", 0.2053, 0.6257, 0.5279]], "relaxed_in": "r²SCAN+rVV10", "starting_structure": "a measured one from the Crystallography Open Database"}, "values": {"sites": {"N1": {"Vzz_1e21_V_per_m2": 4.08, "asymmetry": 0.18, "isotope": "14N", "quadrupole_coupling_size_MHz": 2.01, "highest_NQR_line_MHz": 1.6}, "N2": {"Vzz_1e21_V_per_m2": 3.95, "asymmetry": 0.12, "isotope": "14N", "quadrupole_coupling_size_MHz": 1.95, "highest_NQR_line_MHz": 1.52}, "H1": {"Vzz_1e21_V_per_m2": 2.75, "asymmetry": 0.02, "isotope": "2H", "quadrupole_coupling_size_MHz": 0.19, "highest_NQR_line_MHz": 0.144}, "H2": {"Vzz_1e21_V_per_m2": 2.71, "asymmetry": 0.06, "isotope": "2H", "quadrupole_coupling_size_MHz": 0.187, "highest_NQR_line_MHz": 0.143}, "H3": {"Vzz_1e21_V_per_m2": 2.66, "asymmetry": 0.07, "isotope": "2H", "quadrupole_coupling_size_MHz": 0.184, "highest_NQR_line_MHz": 0.141}, "H4": {"Vzz_1e21_V_per_m2": 2.72, "asymmetry": 0.03, "isotope": "2H", "quadrupole_coupling_size_MHz": 0.188, "highest_NQR_line_MHz": 0.142}, "H5": {"Vzz_1e21_V_per_m2": 2.65, "asymmetry": 0.07, "isotope": "2H", "quadrupole_coupling_size_MHz": 0.183, "highest_NQR_line_MHz": 0.14}, "H6": {"Vzz_1e21_V_per_m2": 2.67, "asymmetry": 0.02, "isotope": "2H", "quadrupole_coupling_size_MHz": 0.184, "highest_NQR_line_MHz": 0.139}, "H7": {"Vzz_1e21_V_per_m2": 2.71, "asymmetry": 0.07, "isotope": "2H", "quadrupole_coupling_size_MHz": 0.187, "highest_NQR_line_MHz": 0.144}, "H8": {"Vzz_1e21_V_per_m2": 2.82, "asymmetry": 0.05, "isotope": "2H", "quadrupole_coupling_size_MHz": 0.195, "highest_NQR_line_MHz": 0.149}, "H9": {"Vzz_1e21_V_per_m2": 2.6, "asymmetry": 0.05, "isotope": "2H", "quadrupole_coupling_size_MHz": 0.18, "highest_NQR_line_MHz": 0.137}, "H10": {"Vzz_1e21_V_per_m2": 2.73, "asymmetry": 0.04, "isotope": "2H", "quadrupole_coupling_size_MHz": 0.189, "highest_NQR_line_MHz": 0.144}, "H11": {"Vzz_1e21_V_per_m2": 2.6, "asymmetry": 0.05, "isotope": "2H", "quadrupole_coupling_size_MHz": 0.18, "highest_NQR_line_MHz": 0.137}, "H12": {"Vzz_1e21_V_per_m2": 2.69, "asymmetry": 0.04, "isotope": "2H", "quadrupole_coupling_size_MHz": 0.186, "highest_NQR_line_MHz": 0.141}, "H13": {"Vzz_1e21_V_per_m2": 2.81, "asymmetry": 0.05, "isotope": "2H", "quadrupole_coupling_size_MHz": 0.195, "highest_NQR_line_MHz": 0.148}, "H14": {"Vzz_1e21_V_per_m2": 2.76, "asymmetry": 0.04, "isotope": "2H", "quadrupole_coupling_size_MHz": 0.19, "highest_NQR_line_MHz": 0.145}, "Pd1": {"Vzz_1e21_V_per_m2": null}, "Pd2": {"Vzz_1e21_V_per_m2": null}, "C1": {"Vzz_1e21_V_per_m2": 2.94, "asymmetry": 0.31}, "C2": {"Vzz_1e21_V_per_m2": 5.24, "asymmetry": 0.25}, "C3": {"Vzz_1e21_V_per_m2": -3.62, "asymmetry": 0.47}, "C4": {"Vzz_1e21_V_per_m2": 5.21, "asymmetry": 0.22}, "C5": {"Vzz_1e21_V_per_m2": 3.1, "asymmetry": 0.41}, "C6": {"Vzz_1e21_V_per_m2": 1.41, "asymmetry": 0.27}, "C7": {"Vzz_1e21_V_per_m2": -3.51, "asymmetry": 0.46}, "C8": {"Vzz_1e21_V_per_m2": 1.42, "asymmetry": 0.16}, "O1": {"Vzz_1e21_V_per_m2": 15.4, "asymmetry": 0.69, "isotope": "17O", "quadrupole_coupling_size_MHz": 9.51, "highest_NQR_line_MHz": 2.65}, "O2": {"Vzz_1e21_V_per_m2": 15.6, "asymmetry": 0.65, "isotope": "17O", "quadrupole_coupling_size_MHz": 9.67, "highest_NQR_line_MHz": 2.71}, "Cl1": {"Vzz_1e21_V_per_m2": 17.9, "asymmetry": 0.14, "Vzz_axis": "towards a neighbouring Pd", "isotope": "35Cl", "quadrupole_coupling_size_MHz": 35.5, "highest_NQR_line_MHz": 17.8}, "Cl2": {"Vzz_1e21_V_per_m2": 18.7, "asymmetry": 0.18, "Vzz_axis": "towards a neighbouring Pd", "isotope": "35Cl", "quadrupole_coupling_size_MHz": 37.0, "highest_NQR_line_MHz": 18.6}}}, "ground_state": {"method": "r²SCAN+rVV10", "program": "dft", "energy_above_hull_meV_per_atom": 217, "magnetic_order": "none"}, "notes_on_the_results": {"notes": ["In 10²¹ V/m², Vzz comes out as −10.7 (asymmetry 0.09) at Pd1 and −7.88 (asymmetry 0.53) at Pd2. That isn't given as a value, since it's what is left of large parts that cancel, on which our codes have disagreed.", "By Löwdin's projections, Cl1's p orbital along the axis of Vzz holds 1.64 electrons, and the two across it 1.96 each on average; Cl2's p orbital along the axis of Vzz holds 1.64 electrons, and the two across it 1.96 each on average. These counts move charge from anions to cations, so they compare only between sites with like neighbours, and to about 0.03 electron. In our tests such counts followed large changes of a gradient, but not always those of about 10%.", "The remaining notes are on the crystal's structure and ground state.", "Its volume ends 6% smaller than in the measured structure from which it began. The calculation leaves out thermal and zero-point expansion."]}, "run_times": {"this_property": ["r²SCAN+rVV10 single point with electric field gradients (58 atoms, 72 k-points): 32 s on 16 vCPUs (Intel Xeon).", "r²SCAN+rVV10 single point (58 atoms, 72 k-points): 66 s on 16 vCPUs (Intel Xeon).", "Together these used 26 vCPU-minutes."]}}